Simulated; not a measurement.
{"formula": "BaTa2O6", "space_group": "P-31m", "property": "point defect", "of": {"defect": "O vacancy"}, "method": {"name": "DD-RSH-CAM supercell at one k-point, with the atoms held where r²SCAN left them after a search in PBEsol, and corrected for its size", "program": "VASP 6.6.1, with our DFT code for the band gap and the permittivities, and pydefect 0.10.1 for the correction", "known_error": "Seven anion vacancies' levels were 0.2 eV from measured ones on average."}, "notes": ["Charges from +2 to −2 were calculated, in a supercell of 72 atoms whose images lie 10.7 Å apart. There, at one mean-value k-point, away from Γ, VASP relaxed eleven defect structures with PBEsol, and then, with r²SCAN, the best at each charge that the defect held. A relaxation stops, often at its first step in the second functional, once it is predicted to gain under 4 meV more in the first or 8 meV in the second, and that gain is counted. One that runs out of steps may have up to 50 meV left. The size correction (after Kumagai and Oba) uses a static permittivity of 9.5 to 18.3 by axis.", "The remaining notes are on the crystal's structure and ground state.", "In a wide-gap oxide of Ti, V, Nb, Ta, Mo or W, the gap in r²SCAN is typically 0 to 15% below the measured edge of absorption, by our tests."], "caution": "Some of these results are doubtful; see the notes after them.", "values": {"host_band_gap_eV": 7.63, "stable_charges": [2, 0, -1, -2], "further_charges_may_be_stable": true, "transition_levels": [{"charges": "+2/0", "above_valence_band_eV": 5.02, "below_conduction_band_eV": 2.61}, {"charges": "0/-1", "above_valence_band_eV": 6.18, "below_conduction_band_eV": 1.45}, {"charges": "-1/-2", "above_valence_band_eV": 6.7, "below_conduction_band_eV": 0.93}]}, "structure": {"cell": {"a": 5.351, "c": 5.679}, "sites": [["Ba", "1a", 0, 0, 0], ["Ta", "2d", "1/3", "2/3", 0.5], ["O", "6k", 0.3953, 0, 0.303]], "relaxed_in": "r²SCAN", "starting_structure": "a calculated one from the Alexandria database"}, "ground_state": {"method": "r²SCAN", "program": "our DFT code", "energy_above_hull_meV_per_atom": 17, "magnetic_order": "none"}, "notes_on_the_results": {"notes": ["VASP then ran DD-RSH-CAM on five of the defect's structures and on the perfect cell, with the atoms held. Those are the states that were stable in r²SCAN or might become so, and the hybrid hasn't tested any other charge. The valence-band top is the perfect cell's highest level, moved by r²SCAN's step from its k-point to the true top, and the gap of 7.6 eV is DD-RSH-CAM's by our DFT code. These values leave out spin–orbit coupling, which narrows the ground state's gap by 0.05 eV. DD-RSH-CAM's share of exact exchange falls from 100% at short range to 27% at long range, which is the inverse of the crystal's electronic permittivity, and is half way between at 0.4 Å. Where a band edge is made of d levels whose shell isn't full, DD-RSH-CAM's gap can be far too wide: by 1 to 3 eV in the monoxides from MnO to NiO (Liu et al., 2020, J. Phys.: Condens. Matter 32, 015502). In our tests it is 0.7 eV too wide in TiO₂, whose shell is empty, and in LiCoO₂, whose cobalt has no moment, it is 6.5 eV where HSE06 gives 4.2.", "As the Fermi level rises through the gap, the defect's charge goes from +2 to 0, then −1, then −2. (+2/0) lies 5.02 eV above the valence-band top and 2.61 eV below the conduction-band bottom. It takes more than one electron at once, but there the charge +1 lies 0.05 eV higher, so near that a negative U isn't shown. (0/−1) lies 6.18 eV above the valence-band top and 1.45 eV below the conduction-band bottom. (−1/−2) lies 6.70 eV above the valence-band top and 0.93 eV below the conduction-band bottom.", "Counting from the valence-band top, the study from r²SCAN's energies, in HSE06's gap of 5.9 eV, has (+2/+1) at 3.67 eV; (+1/0) at 3.77 eV; (0/−1) at 4.81 eV; (−1/−2) at 5.40 eV. That puts (+2/+1) 2.26 eV, (+1/0) 2.16 eV, (0/−1) 1.12 eV and (−1/−2) 0.53 eV below HSE06's conduction-band bottom.", "At a charge of +2, its 2 nearest Ta (at first 1.99 Å away) move about 0.35 Å outwards. At a charge of 0, its 2 nearest Ta (at first 1.99 Å away) move by under 0.05 Å on average. At a charge of −1, with one unpaired electron and 78% of the atoms' spin on two Ta, its 2 nearest Ta (at first 1.99 Å away) move about 0.15 Å inwards. At a charge of −2, its 2 nearest Ta (at first 1.99 Å away) move about 0.15 Å inwards.", "At a charge of +1, DD-RSH-CAM leaves a force of 0.8 eV/Å, net of any in the perfect cell, on an atom of a localised state that misses being stable by 0.05 eV, so that state might gain up to some tenths of an eV by relaxing.", "In the study in r²SCAN, the last electron at a charge of −1 and −2 is bound hardly more deeply, if at all, than one that traps itself in the perfect crystal, which gains 0.99 eV with its self-interaction avoided. So it may belong or pass to the host, and those charges may not be stable.", "The remaining notes are on the crystal's structure and ground state.", "The crystal lies 17 meV per atom above another structure of this formula, one built by analogy with a form of BaNb₂O₆, in space group Pbam."]}, "run_times": {"this_property": ["Our DFT code, r²SCAN DFPT permittivity and Born charges with their ground state (9 atoms, 81 k-points, further k-points of its own for the field's response): 15 s on 4 vCPUs (AMD EPYC).", "Our DFT code, RPA@r²SCAN dielectric matrix at one q-point with its ground state (9 atoms, 3 k-points, 1,264 empty bands, 150 eV screening cutoff): 6 s on 16 vCPUs (AMD EPYC).", "Our DFT code, DD-RSH-CAM single point (9 atoms, 4×4×4 k-mesh): 9 s on 16 vCPUs (AMD EPYC).", "Our DFT code, DD-RSH-CAM's screened stand-in single point with band energies (9 atoms, 4×4×4 k-mesh, bands at 5 k-points): 29 s on 16 vCPUs (AMD EPYC).", "Our DFT code, r²SCAN single point (9 atoms, 81 k-points): 4 s on 4 vCPUs (AMD EPYC 9R45).", "Our DFT code, HSE06 single point with band energies (9 atoms, 4×4×4 k-mesh, bands at 5 k-points): 67 s on 16 vCPUs (Intel Xeon).", "Our DFT code, r²SCAN single point with band energies (9 atoms, 180 k-points, bands at 4 k-points): 8 s on 4 vCPUs (Intel Xeon 6975P-C).", "Our DFT code, r²SCAN DFPT Γ-point phonons, permittivity and Born charges with their ground state (9 atoms, 81 k-points, further k-points of its own for the field's response): 13 s on 16 vCPUs (AMD EPYC).", "pydefect, finite-size charge corrections, 17 runs: 2 to 6 s each on 4 vCPUs, summing to 51 s.", "Its runs, timed or not, include those on the perfect crystal, and the semilocal search for the defect's structures."]}}